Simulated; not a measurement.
{"material": "amorphous C₄₈Si₂₇H₁₅N₁₀ at 2.221 g/cm³", "nominal_atomic_percent": {"C": 48.0, "H": 15.0, "N": 10.0, "Si": 27.0}, "how_its_cells_were_made": "Learned potentials (NEPs) cooled 6 melts of about 112 atoms (starting temperature 3600 to 4000 K) at 7.9 to 35 K/ps, at the stated density. Of several coolings of each, the amorphous one of lowest energy was annealed by the learned potential PET-MAD. The amorphous ones were 6 from NEP89. VASP, in r²SCAN+rVV10 without spin, then relaxed each glass's atoms at 0 K. Springs hindered gas molecules from forming while it was hot. The density is an input. So fast a quench leaves far more dangling bonds than a real film has, and the composition may really crystallise or unmix.", "cell": "Number 4 of 6. One cell's values scatter about the glass's.", "atoms_in_the_cell": {"C": 53, "H": 16, "N": 12, "Si": 30}, "structure": {"method": "A learned potential's quench, last relaxed in r²SCAN+rVV10 by our DFT code.", "cubic_cell_side_angstrom": 10.754, "positions_angstrom": {"C": [[3.7, 5.75, 5.14], [4.73, 5.67, 4.01], [6.41, 4.15, 7.34], [3.71, 4.65, 10.59], [6.22, 1.16, 7.51], [6.09, 3.19, 10.36], [5.89, 9.63, 3.36], [10.51, 9.24, 3.05], [1.53, 0.24, 2.56], [0.8, 3.44, 7.66], [7.82, 8.07, 2.74], [6.05, 10.7, 8.15], [10.43, 2.7, 8.21], [2.02, 10.05, 1.67], [5.91, 1.51, 4.67], [5.16, 10.58, 0.64], [2.77, 10.74, 5.75], [7.84, 6.52, 6.38], [8.84, 10.53, 0.56], [7.15, 7.72, 8.45], [4.96, 5.37, 10.59], [0.27, 8.52, 5.93], [8.43, 7.28, 4.03], [3.75, 8.56, 3.62], [1.7, 4.4, 1.15], [2.62, 10.32, 8.3], [4.47, 9.74, 3.72], [0.47, 10.53, 3.54], [7.01, 6.64, 7.57], [8.95, 0.8, 5.62], [2.0, 3.03, 1.34], [2.69, 10.69, 7.04], [4.83, 2.71, 9.6], [6.98, 4.71, 1.41], [3.7, 3.27, 10.36], [1.18, 3.81, 6.36], [7.61, 7.29, 5.29], [6.23, 8.19, 9.58], [6.8, 4.78, 2.8], [7.55, 3.66, 6.77], [6.41, 8.42, 3.04], [2.86, 2.48, 0.38], [3.32, 8.13, 10.38], [5.85, 1.01, 1.44], [2.51, 5.19, 0.32], [5.51, 4.59, 3.68], [8.53, 10.29, 4.78], [7.82, 0.14, 10.51], [8.44, 0.25, 3.33], [2.33, 8.28, 3.88], [5.99, 5.58, 7.65], [6.04, 4.43, 0.22], [1.02, 7.2, 6.19]], "H": [[1.49, 3.77, 8.44], [5.11, 1.8, 1.64], [9.14, 7.14, 9.31], [7.54, 9.94, 5.09], [2.1, 0.15, 9.06], [8.06, 8.3, 8.31], [9.48, 0.56, 6.56], [9.57, 0.57, 0.79], [6.8, 8.04, 5.36], [4.78, 7.02, 1.6], [9.95, 1.95, 7.6], [10.67, 8.99, 6.85], [5.54, 5.56, 8.66], [3.0, 1.4, 0.33], [7.85, 7.35, 1.91], [4.79, 1.61, 9.7]], "N": [[3.05, 5.61, 7.63], [0.84, 6.58, 9.23], [4.39, 8.1, 7.31], [4.18, 3.16, 6.3], [1.14, 5.35, 3.83], [9.65, 5.12, 2.21], [8.77, 2.73, 0.44], [9.46, 4.63, 4.95], [3.43, 2.1, 3.8], [0.95, 7.06, 1.41], [0.37, 2.53, 3.8], [9.58, 4.8, 10.14]], "Si": [[1.84, 6.84, 10.68], [9.66, 8.64, 4.61], [4.08, 0.61, 4.56], [7.23, 1.86, 0.26], [8.63, 5.41, 3.6], [1.88, 2.07, 2.93], [5.77, 8.94, 7.83], [10.01, 1.17, 4.05], [0.62, 5.49, 2.19], [3.07, 8.54, 8.49], [4.97, 7.28, 3.1], [6.26, 10.03, 10.05], [5.21, 2.8, 7.72], [4.8, 2.99, 4.57], [8.9, 4.99, 6.58], [1.22, 8.48, 2.33], [0.32, 4.03, 4.73], [9.67, 3.14, 9.75], [4.94, 7.18, 10.47], [1.49, 9.62, 4.93], [8.91, 9.58, 2.18], [2.95, 4.39, 6.35], [6.62, 0.58, 3.16], [1.75, 6.82, 7.77], [9.97, 5.99, 8.93], [7.3, 1.76, 6.07], [4.37, 6.39, 6.83], [2.01, 6.61, 4.75], [3.58, 9.74, 0.73], [8.77, 4.47, 0.9]]}}, "density": {"method": "It's an input.", "g_per_cm3": 2.22}, "pressure": {"method": "The static pressure at that density, in r²SCAN+rVV10 by our DFT code.", "known_error": "It was within 1.5 GPa of VASP's in 19 films. It depends on the quench, and isn't a prediction of a deposited film's stress.", "gpa": -4.0}, "thermal_conductivity": {"method": "Calculated by the harmonic theory of Allen and Feldman, in r²SCAN+rVV10 without spin, by our plane-wave PAW DFT code. That relaxed the cell's atoms again at its volume, to 0.003 eV/Å, and found its force constants by perturbation theory, at 500 eV and the k-point (¼, ¼, ¼). They were interpolated to 4×4×4 wavevectors. The long-ranged forces of the Born charges are left out in this cell, where the filled and empty levels at that k-point, which may be a defect's, lie within 0.5 eV, and the levels there are smeared by 0.05 eV. A mode's diffusivity sums its couplings to the others by the heat flux, and we gave that sum's delta function a Gaussian's standard deviation of 1.9 meV, which is four spacings of the lower half of the modes. The modes have Bose–Einstein statistics, and the structure is frozen at every temperature. Anharmonicity, the long free paths of sound waves, any electrons' heat and a film's interfaces are left out.", "known_error": "It failed its check, and can read far too low. For 17 films of silicon nitride, silicon and carbon at room temperature, it gave a median 0.7 of the measured value, and 0.4 to 1.0 for eight in ten. It told them apart no better than one constant does. Hydrogenated silicon came out at a third of the measured value, and a bulk diamond-like carbon at under a tenth. Three carbon films read 0.8 to 1.5 at room temperature, and 0.4 to 0.9 at 100 K.", "cautions": ["Some of these results are doubtful; see the notes after them."], "at_300_k_w_per_m_k": 0.959, "along_x_y_and_z_at_300_k_w_per_m_k": [1.04, 0.96, 0.88], "by_temperature_w_per_m_k": {"100 K": 0.393, "150 K": 0.61, "200 K": 0.769, "250 K": 0.88, "300 K": 0.959, "400 K": 1.06, "500 K": 1.11, "600 K": 1.15}, "notes_on_the_results": {"cautions": ["In this cell, halving or doubling the Gaussian changes the value at 100 K by 15%."]}}, "run_times": ["r²SCAN+rVV10 relaxation, perturbation theory and Allen–Feldman sums in our DFT code (111 atoms): 557 s on 16 vCPUs (AMD EPYC)."]}